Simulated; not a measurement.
{"formula": "TbSF", "space_group": "P4/nmm", "property": "dielectric response", "method": {"name": "r²SCAN perturbation theory, at 0 K", "program": "our DFT code", "known_error": "In our tests against measurements, in r²SCAN, electronic permittivities of main-group and closed-shell compounds were typically 4% too high (65 crystals), and static ones under 20 were 4% off (85, mostly measured at room temperature), but no tested crystal had 4f in the core without being an oxide."}, "notes": ["The indices and the reflectance, at normal incidence, hold well below the gap and above the vibrations, and the polarisability is by Clausius and Mossotti's relation. A single permittivity is a mean over directions, and the single index and the reflectance follow from the mean electronic permittivity. The principal indices are listed lowest first, and the birefringence is their spread.", "Tensors have x along a and y in the plane of a and b, and a Born tensor is that of the atom at its site's listed position, with a row for each direction of the field.", "The listed frequencies are harmonic, at Γ and transverse, with each degenerate set given once. Stability away from Γ wasn't calculated.", "The remaining notes are on the crystal's structure and ground state.", "Tb is calculated as trivalent, with its 4f electrons held in the core, so their moment and levels are left out. Its PAW file is pslibrary's, regenerated with an added f projector that was set by agreement with VASP.", "Tb's filled 4f level can really lie above the anions' bands, and narrow the gap greatly.", "The gap in r²SCAN is typically 20 to 30% too narrow, by our tests."], "values": {"static_permittivity": 15.1, "electronic_permittivity": 5.37, "ionic_permittivity": 9.76, "refractive_index": 2.32, "principal_refractive_indices": [2.121, 2.409, 2.409], "birefringence": 0.288, "reflectance_below_the_gap": 0.158, "electronic_polarisability_Å3_per_formula_unit": 6.93, "static_permittivity_tensor": [[15.7, 0, 0], [0, 15.7, 0], [0, 0, 13.9]], "electronic_permittivity_tensor": [[5.81, 0, 0], [0, 5.81, 0], [0, 0, 4.5]], "born_charges_e": [{"site": "Tb", "mean": 3.93, "tensor": [[4.02, 0, 0], [0, 4.02, 0], [0, 0, 3.76]]}, {"site": "S", "mean": -2.26, "tensor": [[-2.67, 0, 0], [0, -2.67, 0], [0, 0, -1.45]]}, {"site": "F", "mean": -1.67, "tensor": [[-1.36, 0, 0], [0, -1.36, 0], [0, 0, -2.31]]}], "infrared_active_frequencies_cm-1": [199, 202, 220, 370], "permittivity_that_each_adds": [2.92, 5.0, 1.61, 0.22], "other_optical_frequencies_cm-1": [89, 161, 264, 278, 287, 330], "highest_polar_longitudinal_frequency_cm-1": 425}, "structure": {"origin_choice": 2, "cell": {"a": 3.791, "c": 6.813}, "sites": [["Tb", "2c", 0.25, 0.25, 0.2265], ["S", "2c", 0.25, 0.25, 0.6459], ["F", "2a", 0.75, 0.25, 0]], "relaxed_in": "r²SCAN", "starting_structure": "a measured one from the Crystallography Open Database"}, "ground_state": {"method": "r²SCAN", "program": "our DFT code", "energy_above_hull_meV_per_atom": 0, "magnetic_order_without_4f_moments": "none"}, "notes_on_the_results": {"notes": ["Of the 9.76 that the ions add to the mean permittivity, 5.00 comes from the vibration at 202 cm⁻¹ (kinetic energy 71% F, 19% Tb and 10% S), 2.92 from that at 199 cm⁻¹ (53% S, 24% Tb and 23% F) and 1.61 from that at 220 cm⁻¹ (75% S and 20% F). The polar vibrations' mean frequency, weighted by what each adds and taken over inverse squares, is 205 cm⁻¹.", "The lowest optical vibration's kinetic energy is 96% Tb, and the highest one's 68% F and 32% S.", "The structure's symmetry forbids piezoelectricity."]}, "run_times": {"this_property": ["Our DFT code, r²SCAN DFPT Γ-point phonons, permittivity and Born charges with their ground state (6 atoms, 150 k-points, 600-point k-mesh for the field's response in a reduced basis, 1,568-point k-mesh for the sum of the electric susceptibility): 98 s on 4 vCPUs (AMD EPYC)."]}}